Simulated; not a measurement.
{"material": "amorphous SiO₂/largely crystalline HfO₂ with an oxide layer of 75% Ta and 25% Nb", "family": "dipole layers between amorphous silica and largely crystalline hafnia", "design": {"dopant": "Ta", "codopant": "Nb", "share": 25}, "added_cations_1e14_per_cm2": {"Nb": 1.81, "Ta": 5.44}, "method": "Learned potentials made this structure. NEP89 quenched the two films, and PET-MAD relaxed them, and then, with every mass set to 25 u, melted the middle of the stack at 5000 K, held it at 3200 K for 4.5 ps, cooled it to 1400 K in 9 ps and then to 100 K, and relaxed it. r²SCAN at 500 eV (PAW, Γ point, dipole correction) then relaxed it for up to 12 steps, towards 0.12 eV/Å. Atoms tagged 0 stayed where the potentials put them, and those tagged 2 moved as one body. The undoped stacks' and crystalline oxides' values were calculated beforehand in the DFT code, with the same PAW files. A threshold shift is the vacuum step of a blank, which is the same stack with a layer of HfO₂, less this stack's.", "check_against_measurements": "This method missed its check: for six elements, differences between mean shifts were 0.32 V off, where 0.25 was allowed and predicting no change gives 0.44. That supports a large change's direction, and not its size. The other quantities are unchecked. No measured shift was compared for Nb.", "limits": "There is no silicon channel, gate metal or fixed charge, and the layer was put at the interface by hand. The potentials have no explicit long-range electrostatics. PET-MAD's energies favour large dipoles more than r²SCAN's do, so it probably exaggerates differences between layers. The slab's free faces can set its gap. The melt's height is fixed by an assumed volume for each oxide, which the added thickness mostly repeats.", "note": "This is one small glass. Its step scatters from glass to glass by 0.6 to 1.2 V, depending on the layer, so only the mean of many is a prediction. A state's shares are as the DFT code divides it among the atoms, and another division would give other shares.", "zero_of_the_shifts": "The blank only adds HfO₂ to HfO₂, which should shift nothing, yet its vacuum step lies 0.26 ± 0.05 V from that of the stack with no layer, for an unknown cause. So the zero of these shifts is unsure by about that much, and those from the blank were mostly more negative than the measured ones. This layer's mean shift is negative from the blank and positive from the stack with no layer, so the calculation doesn't show which way it moves a threshold.", "threshold_shift_of_all_cells_V": {"mean": -0.196, "standard_error": 0.076, "cells": 127, "mean_from_the_stack_with_no_layer": 0.067}, "r2SCAN": {"vacuum_step_hafnia_less_silica_eV": -0.922, "slab_gap_eV": 3.075, "highest_filled_state_shares": {"O": 0.95, "Si": 0.0, "Hf": 0.04, "Ta": 0.0, "Nb": 0.0}, "lowest_empty_state_shares": {"O": 0.32, "Si": 0.0, "Hf": 0.04, "Ta": 0.13, "Nb": 0.51}, "threshold_shift_V": -0.648, "largest_force_left_eV_per_angstrom": 0.097, "dopants": {"Nb": {"effective_coordination_number": 4.61, "oxygen_bond_angstrom": 1.924, "share_of_its_oxygens_on_Si": 0.3, "share_of_its_oxygens_on_Hf": 0.4}, "Ta": {"effective_coordination_number": 4.87, "oxygen_bond_angstrom": 1.928, "share_of_its_oxygens_on_Si": 0.2, "share_of_its_oxygens_on_Hf": 0.6}}, "Si_O_Si_bridges": 44, "oxygens_on_one_Si": 8, "O_O_bonds": 0}, "structure_from_the_learned_potentials": {"cell_angstrom": [10.5, 10.5, 30.0], "elements": "O Si Si O O Si Si O O Si O O O O O O Si Si O O O O O Si O O O O O Si O O Si Si Si O O O O O Si O Si O O Si O Si O O O O O O Si Si Si O Si O Si O O O O O Si Si Si O O O O O O O Hf O O Hf Hf O Hf O Hf O O Hf O O O Hf O O Hf O Hf O O Hf O O O O Hf O O O Hf Hf O O O Hf O Hf O Hf O O O Hf O Hf O Hf O O O Hf O O Hf O O Hf O Hf O O O Hf O O Ta O Ta O O O O Ta O Nb O O O Ta O O Ta Ta Nb O O O O O O O O O", "tags": "0111011010010010000011001111000001011000110100110100011000110100110110001221211212112121121222211112112222122112222121112112211212111221221121221111111111111111111111111111", "positions_angstrom": [[3.617, 1.126, 7.498], [10.395, 1.793, 11.731], [7.654, 0.828, 11.885], [7.742, 1.0, 10.249], [2.63, 7.328, 5.671], [6.666, 4.685, 11.027], [2.728, 1.27, 11.546], [6.095, 4.151, 5.908], [7.912, 7.8, 13.685], [1.507, 3.139, 6.294], [9.418, 0.23, 6.125], [2.177, 8.388, 10.153], [2.141, 4.634, 6.055], [0.182, 6.115, 6.117], [6.127, 3.293, 10.34], [10.441, 2.784, 5.962], [6.279, 2.517, 6.098], [1.749, 6.162, 6.447], [7.219, 9.412, 6.977], [8.988, 1.961, 8.048], [3.517, 10.386, 11.472], [0.038, 3.368, 12.023], [2.459, 2.173, 5.397], [8.832, 9.543, 7.078], [6.328, 4.365, 12.587], [4.597, 8.127, 11.272], [8.516, 7.534, 10.986], [8.156, 6.663, 16.404], [9.32, 8.074, 6.682], [2.61, 7.685, 8.767], [4.846, 8.746, 6.438], [6.202, 2.205, 7.697], [6.778, 5.261, 6.899], [8.565, 8.447, 12.346], [9.443, 6.507, 7.053], [10.289, 1.379, 10.173], [6.469, 1.681, 12.634], [1.699, 2.822, 7.889], [9.465, 6.393, 8.685], [7.808, 2.2, 5.647], [0.951, 8.3, 13.47], [5.927, 6.056, 10.623], [3.26, 8.761, 6.214], [0.028, 5.897, 11.214], [5.09, 1.649, 5.382], [9.194, 1.832, 6.423], [2.753, 1.826, 10.037], [3.148, 8.826, 11.4], [9.324, 9.931, 8.576], [8.228, 4.938, 10.667], [3.969, 6.852, 9.08], [2.619, 8.9, 7.692], [6.53, 4.688, 8.398], [9.066, 1.33, 12.52], [6.208, 3.034, 13.52], [3.077, 2.262, 8.525], [6.088, 8.315, 7.344], [6.265, 6.781, 6.854], [9.199, 6.212, 10.306], [1.247, 1.033, 12.184], [3.602, 1.123, 5.867], [3.374, 2.279, 12.634], [8.343, 5.433, 6.554], [1.749, 6.509, 8.055], [0.501, 7.074, 16.589], [1.853, 10.024, 17.27], [5.746, 3.326, 8.776], [9.05, 0.906, 9.266], [5.202, 7.336, 10.005], [5.972, 8.356, 8.977], [3.092, 10.142, 5.364], [4.138, 3.494, 8.625], [2.158, 1.268, 15.208], [0.373, 7.885, 22.612], [0.421, 9.636, 24.567], [7.519, 4.585, 18.948], [1.787, 9.634, 23.092], [4.84, 3.148, 14.504], [3.46, 5.978, 16.931], [7.036, 2.627, 23.111], [5.92, 7.78, 20.534], [5.625, 0.882, 22.622], [6.438, 0.696, 16.902], [6.792, 2.496, 20.876], [9.628, 4.378, 24.203], [7.864, 7.951, 19.651], [8.48, 9.632, 24.632], [0.202, 4.605, 20.46], [1.606, 10.18, 20.579], [8.147, 4.377, 22.824], [9.096, 4.07, 16.711], [7.036, 6.128, 23.11], [3.223, 9.632, 24.626], [8.482, 6.132, 24.632], [1.787, 2.633, 23.089], [4.411, 9.252, 20.407], [3.166, 4.37, 20.421], [1.055, 1.681, 18.433], [6.267, 0.522, 18.923], [7.039, 9.629, 23.106], [5.98, 6.821, 18.526], [4.169, 8.727, 17.599], [5.666, 2.628, 24.583], [5.62, 4.377, 22.624], [1.786, 6.134, 23.092], [2.902, 7.884, 22.808], [9.41, 0.442, 20.254], [8.151, 7.879, 22.819], [9.626, 7.88, 24.202], [6.038, 4.344, 20.415], [1.155, 9.07, 14.843], [5.622, 7.873, 22.624], [8.481, 2.627, 24.636], [9.628, 0.881, 24.201], [5.667, 6.126, 24.583], [8.114, 9.892, 19.142], [0.371, 4.383, 22.611], [5.242, 0.98, 20.555], [6.827, 9.683, 20.981], [9.225, 9.287, 15.613], [0.423, 2.633, 24.568], [1.62, 6.096, 17.888], [7.096, 9.185, 17.293], [4.369, 4.381, 24.204], [5.666, 9.63, 24.573], [8.194, 6.443, 18.444], [1.737, 5.764, 21.047], [2.904, 0.882, 22.806], [9.8, 9.074, 18.203], [4.369, 7.88, 24.204], [4.49, 5.827, 20.62], [6.995, 6.055, 21.044], [8.483, 2.883, 18.221], [2.9, 4.386, 22.808], [0.422, 6.132, 24.569], [2.893, 9.335, 19.168], [0.375, 0.887, 22.61], [4.371, 0.88, 24.203], [1.517, 2.834, 20.989], [9.678, 2.982, 19.834], [8.153, 0.88, 22.816], [4.913, 3.669, 16.871], [3.224, 2.633, 24.619], [3.224, 6.135, 24.624], [2.861, 2.778, 14.426], [6.109, 5.135, 16.116], [4.926, 7.19, 17.004], [3.499, 0.857, 18.917], [1.623, 4.099, 13.982], [2.061, 7.562, 18.98], [7.372, 3.245, 14.628], [2.609, 1.334, 17.26], [7.602, 9.735, 12.102], [0.553, 1.22, 20.249], [0.805, 6.68, 13.672], [8.431, 0.988, 17.665], [2.357, 8.417, 12.705], [7.964, 4.873, 15.491], [10.043, 5.889, 19.032], [4.666, 4.052, 18.769], [7.422, 8.694, 15.367], [0.281, 8.924, 16.596], [0.18, 5.056, 12.953], [10.138, 8.796, 12.626], [4.285, 2.767, 20.882], [2.88, 3.273, 16.462], [6.721, 10.377, 15.04], [1.702, 4.388, 18.954], [6.658, 2.727, 17.232], [9.1, 5.152, 13.95], [5.698, 7.724, 15.4], [4.535, 1.447, 16.7]]}, "structure_after_r2SCAN": {"cell_angstrom": [10.5, 10.5, 30.0], "elements": "O Si Si O O Si Si O O Si O O O O O O Si Si O O O O O Si O O O O O Si O O Si Si Si O O O O O Si O Si O O Si O Si O O O O O O Si Si Si O Si O Si O O O O O Si Si Si O O O O O O O Hf O O Hf Hf O Hf O Hf O O Hf O O O Hf O O Hf O Hf O O Hf O O O O Hf O O O Hf Hf O O O Hf O Hf O Hf O O O Hf O Hf O Hf O O O Hf O O Hf O O Hf O Hf O O O Hf O O Ta O Ta O O O O Ta O Nb O O O Ta O O Ta Ta Nb O O O O O O O O O", "tags": "0111011010010010000011001111000001011000110100110100011000110100110110001221211212112121121222211112112222122112222121112112211212111221221121221111111111111111111111111111", "positions_angstrom": [[3.617, 1.126, 7.498], [10.595, 1.715, 11.676], [7.843, 0.757, 11.894], [7.841, 0.978, 10.271], [2.63, 7.328, 5.671], [6.733, 4.64, 11.014], [2.884, 1.219, 11.514], [6.095, 4.151, 5.908], [8.216, 7.592, 13.583], [1.507, 3.139, 6.294], [9.418, 0.23, 6.125], [2.238, 8.396, 10.166], [2.141, 4.634, 6.055], [0.182, 6.115, 6.117], [6.153, 3.264, 10.328], [10.441, 2.784, 5.962], [6.279, 2.517, 6.098], [1.749, 6.162, 6.447], [7.219, 9.412, 6.977], [8.988, 1.961, 8.048], [3.731, 10.385, 11.292], [0.376, 3.275, 11.949], [2.459, 2.173, 5.397], [8.832, 9.543, 7.078], [6.46, 4.284, 12.578], [4.697, 8.065, 11.268], [8.692, 7.498, 10.928], [8.67, 6.171, 16.518], [9.32, 8.074, 6.682], [2.61, 7.685, 8.767], [4.846, 8.746, 6.438], [6.202, 2.205, 7.697], [6.778, 5.261, 6.899], [8.811, 8.361, 12.299], [9.443, 6.507, 7.053], [10.402, 1.33, 10.118], [6.625, 1.562, 12.623], [1.699, 2.822, 7.889], [9.465, 6.393, 8.685], [7.808, 2.2, 5.647], [1.193, 8.228, 13.426], [5.97, 6.001, 10.604], [3.26, 8.761, 6.214], [0.12, 5.768, 11.208], [5.09, 1.649, 5.382], [9.194, 1.832, 6.423], [2.784, 1.86, 10.046], [3.295, 8.843, 11.341], [9.324, 9.931, 8.576], [8.288, 4.886, 10.642], [3.969, 6.852, 9.08], [2.619, 8.9, 7.692], [6.53, 4.688, 8.398], [9.252, 1.33, 12.483], [6.427, 2.934, 13.483], [3.077, 2.262, 8.525], [6.088, 8.315, 7.344], [6.265, 6.781, 6.854], [9.306, 6.128, 10.304], [1.41, 0.881, 12.119], [3.602, 1.123, 5.867], [3.551, 2.168, 12.64], [8.343, 5.433, 6.554], [1.749, 6.509, 8.055], [1.116, 6.602, 16.454], [2.418, 9.591, 17.203], [5.746, 3.326, 8.776], [9.113, 0.904, 9.259], [5.243, 7.283, 9.982], [5.972, 8.356, 8.977], [3.092, 10.142, 5.364], [4.138, 3.494, 8.625], [2.544, 1.003, 15.192], [1.061, 7.448, 22.562], [1.109, 9.2, 24.517], [8.137, 4.122, 18.899], [2.475, 9.198, 23.042], [5.109, 2.981, 14.511], [4.041, 5.461, 16.964], [7.724, 2.191, 23.061], [6.507, 7.335, 20.492], [6.313, 0.446, 22.572], [6.98, 0.385, 16.856], [7.457, 2.076, 20.857], [10.316, 3.942, 24.153], [8.438, 7.582, 19.63], [9.168, 9.195, 24.583], [0.868, 4.126, 20.428], [2.214, 9.734, 20.509], [8.835, 3.941, 22.774], [9.718, 3.562, 16.602], [7.724, 5.692, 23.06], [3.911, 9.196, 24.577], [9.17, 5.695, 24.582], [2.475, 2.197, 23.04], [5.005, 8.807, 20.341], [3.837, 3.955, 20.391], [1.634, 1.234, 18.429], [6.863, 0.249, 18.886], [7.727, 9.193, 23.056], [6.584, 6.374, 18.536], [4.722, 8.178, 17.575], [6.354, 2.191, 24.533], [6.308, 3.941, 22.574], [2.474, 5.698, 23.042], [3.59, 7.448, 22.758], [9.992, 0.01, 20.22], [8.838, 7.443, 22.769], [10.314, 7.444, 24.152], [6.703, 3.89, 20.392], [1.453, 8.926, 14.834], [6.31, 7.437, 22.574], [9.169, 2.191, 24.586], [10.316, 0.445, 24.151], [6.355, 5.69, 24.533], [8.652, 9.512, 19.091], [1.058, 3.946, 22.561], [5.843, 0.519, 20.537], [7.408, 9.311, 20.919], [9.686, 8.624, 15.659], [1.111, 2.197, 24.518], [2.143, 5.636, 17.846], [7.545, 8.862, 17.277], [5.057, 3.945, 24.155], [6.353, 9.194, 24.524], [8.791, 6.008, 18.533], [2.392, 5.335, 21.0], [3.592, 0.446, 22.756], [10.329, 8.644, 18.168], [5.057, 7.444, 24.155], [5.156, 5.424, 20.624], [7.694, 5.618, 20.964], [9.105, 2.46, 18.158], [3.588, 3.95, 22.759], [1.11, 5.695, 24.519], [3.498, 8.891, 19.066], [1.063, 0.451, 22.561], [5.058, 0.444, 24.153], [2.153, 2.383, 20.949], [10.305, 2.548, 19.774], [8.841, 0.444, 22.766], [5.387, 3.288, 16.858], [3.912, 2.196, 24.569], [3.912, 5.698, 24.574], [3.128, 2.592, 14.474], [6.557, 4.804, 16.188], [5.536, 6.647, 16.988], [4.079, 0.396, 18.838], [1.849, 3.912, 14.074], [2.517, 7.177, 18.848], [7.681, 3.065, 14.491], [3.117, 0.921, 17.222], [7.87, 9.667, 12.111], [1.144, 0.758, 20.266], [1.151, 6.585, 13.534], [9.005, 0.582, 17.594], [2.582, 8.528, 12.702], [8.439, 4.451, 15.58], [10.677, 5.414, 18.984], [5.304, 3.622, 18.774], [7.862, 8.356, 15.347], [0.829, 8.433, 16.597], [0.491, 4.924, 12.943], [10.379, 8.72, 12.596], [4.93, 2.324, 20.864], [3.324, 2.897, 16.527], [7.274, 10.072, 15.006], [2.357, 3.948, 18.944], [7.265, 2.413, 17.069], [9.486, 4.933, 14.019], [6.215, 7.304, 15.386], [5.066, 1.11, 16.648]]}, "run_times": ["melt and quench of 2 cells with the learned potential PET-MAD, 64 runs (172 atoms): 3,466 to 6,627 s each on 4 vCPUs (AMD EPYC, Intel Xeon).", "r²SCAN relaxation, 128 runs (172 atoms): 137 to 808 s each on 16 vCPUs (AMD EPYC, Intel Xeon).", "HSE06 single point, 4 runs (172 atoms): 474 to 618 s each on 16 vCPUs (AMD EPYC)."]}